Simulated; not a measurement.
{"formula": "SrAg2Zn", "space_group": "Cmcm", "property": "orbital make-up of the electronic states", "method": {"name": "r²SCAN, with Löwdin's projections of the states", "program": "our DFT code", "known_error": "In our tests on 61 crystals, our DFT code and VASP agreed within 0.05 eV on a centre and 1 point on a share nine times in ten, but another choice of orbitals often changes a share by 10 to 60% of itself, and typically moves a centre by 0.1 eV, or by 0.3 for an early metal's d and 0.7 for a metal's p."}, "notes": ["Our DFT code projects the states on free atoms' orbitals, made orthogonal by Löwdin's method, and our own script averages over energy, so counts and shares are approximate.", "A shell's centre is the mean energy of the middle 80% of its filled states, over all its element's atoms, and its marks are the means around their 10% and 90% points. Its count includes its share of the bonds, so a formally empty shell has one too.", "In our tests against measurement (in arXiv:1505.05245 and arXiv:2007.11150), r²SCAN put the d states of Zn and Cd 1.6 to 3.2 eV too high.", "Energies are from the Fermi level, and states are counted down to −12 eV, or −17 for Zn 3d. A shell may have gaps between its marks, so its centre is a mean and needn't be a level. Weight in a distant band can pull a mark far out, and the centre too.", "Densities of states are of both spins, and are converged to about 5%, except beside narrow peaks and in dips. Those at the Fermi level are averaged over about 0.1 eV, so beside a steep edge they take in its tail.", "The empty d shell of Sr is projected on for the shares, and not for the counts.", "The d shell of Sr is wide enough to take in part of the neighbours' states, so its weight at the Fermi level can be too high."], "caution": "Some of these results are doubtful; see the notes after them.", "structure": {"cell": {"a": 4.372, "b": 19.057, "c": 4.545}, "sites": [["Sr", "4c", 0, 0.1055, 0.25], ["Ag", "4c", 0, 0.4596, 0.25], ["Ag", "4c", 0, 0.7489, 0.25], ["Zn", "4c", 0, 0.3234, 0.25]], "relaxed_in": "r²SCAN", "starting_structure": "a calculated one from the Alexandria database"}, "values": {"filled_shells": {"Ag 4d": {"electrons_per_atom": 9.9, "centre_eV": -5.02, "lower_mark_eV": -5.9, "upper_mark_eV": -4.3}, "Zn 3d": {"electrons_per_atom": 10.0, "centre_eV": -7.54, "lower_mark_eV": -7.6, "upper_mark_eV": -7.0}}, "states_at_the_fermi_level_per_eV_per_atom": 0.37, "mean_states_per_eV_per_atom_in_ranges_from_the_fermi_level": {"−1.5 to 0 eV": 0.34, "−0.3 to 0 eV": 0.37, "0 to 0.3 eV": 0.42, "0 to 1.5 eV": 0.52}, "shares_at_the_fermi_level_percent": {"Sr 4d": 34, "Ag 4d": 4, "the rest": 62}, "states_at_the_fermi_level_per_eV_per_atom_of_its_element": {"Sr 4d": 0.49, "Ag 4d": 0.028, "Zn 3d": 0.004}}, "ground_state": {"method": "r²SCAN", "program": "our DFT code", "energy_above_hull_meV_per_atom": 26, "magnetic_order": "none"}, "notes_on_the_results": {"notes": ["Within 1.5 eV of the Fermi level the density of states, per eV and atom and averaged over about 0.1 eV, is highest (0.58) at +1.00 eV. Within 1.5 eV of the Fermi level it is lowest (0.25) at the lower end of that range.", "The rest of the states lies in shells that aren't named, such as most elements' outer s, or in no orbital, as between the atoms. At the Fermi level it is so large that the named shells are a poor description. Most metals' empty p shells aren't projected on, so their neighbours' counts and shares take in part of that weight."]}, "run_times": {"this_property": ["Our DFT code, r²SCAN single point with density of states, 2 runs (8 atoms, 8×8×8 k-mesh, 3,840-point k-mesh for the density of states): 31 to 46 s each on 16 vCPUs (AMD EPYC).", "Of these, the runs added for the analysis of the shells (methods run: r²SCAN) used 8.3 vCPU-minutes.", "Of these, the runs added for the analysis of the Fermi level (methods run: r²SCAN) used 12 vCPU-minutes.", "A calculation may also rest on runs that weren't added for it."]}}